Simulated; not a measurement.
{"formula": "Ag2Ga2TeSe3", "space_group": "C2", "property": "Bader charges", "method": {"name": "r²SCAN+rVV10, with Bader's analysis of the density", "program": "our DFT code", "known_error": "In our tests on over 100 crystals, our DFT code's and VASP's mean charges of an element differed by 0.01 e in the median, and by about 0.3 e at most, in perchlorates, where our DFT code's match a calculation with all the electrons."}, "notes": ["A Bader charge is not an oxidation state: in a salt it's usually smaller, and in an alloy it also counts how the atoms share the space.", "Our own script averages the atoms' charges, and gives any maximum of the density on a bond between two like atoms of a non-metal or metalloid to those atoms.", "The values leave out spin–orbit coupling.", "The remaining notes are on the crystal's structure and ground state.", "r²SCAN+rVV10 puts Cu's and Ag's filled d levels too high, so such a compound's gap is typically 0.6 to 1.1 eV too narrow, and can close."], "structure": {"cell": {"a": 12.649, "b": 6.008, "c": 6.144, "beta": 117.79}, "sites": [["Ag", "4c", 0.1342, 0, 0.8717], ["Ga", "4c", 0.1276, 0.4778, 0.3861], ["Te", "2a", 0, 0.7183, 0], ["Se", "2b", 0, 0.2603, 0.5], ["Se", "4c", 0.2498, 0.2314, 0.2845]], "relaxed_in": "r²SCAN+rVV10", "starting_structure": "a calculated one from the Materials Project"}, "values": {"mean_charges_e": {"Ag": 0.29, "Ga": 0.99, "Te": -0.43, "Se": -0.71}, "mean_basin_volumes_Å3": {"Ag": 23.5, "Ga": 15.4, "Te": 37.3, "Se": 30.5}}, "ground_state": {"method": "r²SCAN+rVV10", "program": "our DFT code", "energy_above_hull_meV_per_atom": 11, "magnetic_order": "none"}, "run_times": {"this_property": ["Our DFT code, r²SCAN+rVV10 single point with Bader charges (8 atoms, 200 k-points): 27 s on 4 vCPUs (AMD EPYC)."]}}